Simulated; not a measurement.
{"material": "amorphous BeHfO₃ on 4H-SiC", "family": "amorphous insulators on GaN and silicon carbide", "design": {"channel": "4H-SiC", "host": "Hf", "guest": "Be", "share": 0.5, "nitrogen": 0}, "what": "one periodic stack of amorphous BeHfO₃ and 4H-SiC(0001), with two interfaces", "formula": "Be22Hf22C120H24O78Si120", "method": "Quenched from the melt with the learned potential PET-MAD, and partly relaxed in r²SCAN with the channel's inner planes held. The barriers use this stack's line-up, HSE06 edges for the channel, and dielectric-dependent PBE0 edges for the vibrating glass. The channel is two mirrored halves, whose backs are capped with hydrogen and face each other across a gap.", "check_against_measurements": {"summary": "Barriers for holes were compared with 18 photoemission values from three groups, mostly of simple oxides on GaN. A change of insulator within one group's values was 0.63 eV off, against 1.03 eV for predicting no change, but among the metal oxides alone it was hardly better than predicting no change. Barriers for electrons failed the same check (1.6 eV off, no better than no change), and oxynitrides, the interface's own dipole and the other properties are unchecked.", "properties": {"barrier for holes": {"bar": "missed, with an error in a change of 0.63 eV, where 0.5 was allowed and predicting no change gives 1.03", "least_change_taken_as_resolved": "0.65 eV"}}, "failed": {"barrier for electrons": "an error in a change of 1.63 eV, against a bar of 0.50 and 1.60 for predicting no change"}}, "known_limit": "Against 12 measured cases on GaN and SiC, ten of this method's conduction edges were within about 0.8 eV, as often high as low. MgO's was about 3 eV too low, and that of an oxide of Al and Ti 1.5 eV too high. So a change in the barrier for electrons between insulators was no better than predicting none.", "caveats": ["By our own rule, a cell is partly crystallised if its cations' strongest Bragg peak is over half a perfect crystal's. Glassy ones have 0.15 to 0.4 of it, and some lie between.", "The hybrid's gaps of these glasses can miss those of real films by about 2 eV either way. Silica's is 9.9 eV against a measured 8.9 (Afanas'ev and Stesmans, 2000), and MgO's barriers on GaN are 2.3 eV for holes and 0.1 for electrons, against a measured 1.2 and 2.8 (Supardan and colleagues, 2019)."], "against_photoemission": "This very pair wasn't compared. In the check's Al₂Hf₂O₇ on 4H-SiC, the insulator's conduction edge over the channel's valence edge is 0.24 eV below one group's measured value, and the barrier for holes is 1.01 eV above one group's measured value. In the check's HfO₂ on 4H-SiC, the insulator's conduction edge over the channel's valence edge is 0.23 eV above one group's measured value, and the barrier for holes is 0.57 eV above one group's measured value. This design may miss by another amount.", "quench_ps": 13.8, "partly_crystallised": false, "strongest_bragg_peak_of_the_cations": 0.179, "barriers_ev": {"electrons": 1.47, "holes": 1.938}, "r2scan_gap_at_one_k_point_ev": 2.59, "largest_force_left_ev_angstrom": 0.148, "structure_from_learned_potential": {"lattice_angstrom": [[9.228, 5.328, 0.0], [-9.228, 5.328, 0.0], [0.0, 0.0, 44.032]], "sites_fractional": [["Si", 0.0012, 0.5028, 0.6222], ["Si", 0.1797, 0.8421, 0.6221], ["Si", 0.0036, 0.0, 0.6244], ["Si", 0.1721, 0.3377, 0.6225], ["Si", 0.3343, 0.6725, 0.6233], ["Si", 0.3371, 0.1723, 0.6218], ["Si", 0.507, 0.5006, 0.6228], ["Si", 0.6629, 0.8288, 0.6237], ["Si", 0.507, 0.0091, 0.6203], ["Si", 0.6682, 0.3343, 0.6213], ["Si", 0.8351, 0.6718, 0.6227], ["Si", 0.8368, 0.1746, 0.6228], ["C", 0.169, 0.6701, 0.6085], ["C", 0.3393, 0.0077, 0.6069], ["C", 0.168, 0.1679, 0.6088], ["C", 0.3399, 0.506, 0.6096], ["C", 0.5024, 0.8373, 0.6086], ["C", 0.5019, 0.3354, 0.6074], ["C", 0.6688, 0.6685, 0.6079], ["C", 0.8338, 0.0006, 0.6112], ["C", 0.6726, 0.172, 0.6064], ["C", 0.834, 0.5037, 0.6087], ["C", 0.0059, 0.8351, 0.6091], ["C", 0.0048, 0.337, 0.6082], ["Si", 0.167, 0.6672, 0.5653], ["Si", 0.334, 0.0015, 0.5646], ["Si", 0.1665, 0.1664, 0.5655], ["Si", 0.3347, 0.5013, 0.5658], ["Si", 0.5006, 0.8337, 0.5653], ["Si", 0.5, 0.3336, 0.5648], ["Si", 0.6667, 0.6669, 0.5652], ["Si", 0.8331, 0.9998, 0.5663], ["Si", 0.6677, 0.1676, 0.5644], ["Si", 0.8333, 0.5009, 0.5654], ["Si", 0.0011, 0.8335, 0.5657], ["Si", 0.0007, 0.3337, 0.5653], ["C", 0.1667, 0.5, 0.551], ["C", 0.3333, 0.8333, 0.551], ["C", 0.1667, 1.0, 0.551], ["C", 0.3333, 0.3333, 0.551], ["C", 0.5, 0.6667, 0.551], ["C", 0.5, 0.1667, 0.551], ["C", 0.6667, 0.5, 0.551], ["C", 0.8333, 0.8333, 0.551], ["C", 0.6667, 1.0, 0.551], ["C", 0.8333, 0.3333, 0.551], ["C", 0.0, 0.6667, 0.551], ["C", 0.0, 0.1667, 0.551], ["Si", 0.1667, 0.5, 0.508], ["Si", 0.3333, 0.8333, 0.508], ["Si", 0.1667, 1.0, 0.508], ["Si", 0.3333, 0.3333, 0.508], ["Si", 0.5, 0.6667, 0.508], ["Si", 0.5, 0.1667, 0.508], ["Si", 0.6667, 0.5, 0.508], ["Si", 0.8333, 0.8333, 0.508], ["Si", 0.6667, 1.0, 0.508], ["Si", 0.8333, 0.3333, 0.508], ["Si", 0.0, 0.6667, 0.508], ["Si", 0.0, 0.1667, 0.508], ["C", 0.1667, 0.6667, 0.4937], ["C", 0.3333, 0.0, 0.4937], ["C", 0.1667, 0.1667, 0.4937], ["C", 0.3333, 0.5, 0.4937], ["C", 0.5, 0.8333, 0.4937], ["C", 0.5, 0.3333, 0.4937], ["C", 0.6667, 0.6667, 0.4937], ["C", 0.8333, 0.0, 0.4937], ["C", 0.6667, 0.1667, 0.4937], ["C", 0.8333, 0.5, 0.4937], ["C", 0.0, 0.8333, 0.4937], ["C", 0.0, 0.3333, 0.4937], ["Si", 0.1667, 0.6667, 0.4508], ["Si", 0.3333, 0.0, 0.4508], ["Si", 0.1667, 0.1667, 0.4508], ["Si", 0.3333, 0.5, 0.4508], ["Si", 0.5, 0.8333, 0.4508], ["Si", 0.5, 0.3333, 0.4508], ["Si", 0.6667, 0.6667, 0.4508], ["Si", 0.8333, 0.0, 0.4508], ["Si", 0.6667, 0.1667, 0.4508], ["Si", 0.8333, 0.5, 0.4508], ["Si", 0.0, 0.8333, 0.4508], ["Si", 0.0, 0.3333, 0.4508], ["C", 1.0, 0.5, 0.4367], ["C", 0.1667, 0.8333, 0.4367], ["C", 0.0, 0.0, 0.4367], ["C", 0.1667, 0.3333, 0.4367], ["C", 0.3333, 0.6667, 0.4367], ["C", 0.3333, 0.1667, 0.4367], ["C", 0.5, 0.5, 0.4367], ["C", 0.6667, 0.8333, 0.4367], ["C", 0.5, 1.0, 0.4367], ["C", 0.6667, 0.3333, 0.4367], ["C", 0.8333, 0.6667, 0.4367], ["C", 0.8333, 0.1667, 0.4367], ["Si", 1.0, 0.5, 0.3936], ["Si", 0.1667, 0.8333, 0.3936], ["Si", 0.0, 0.0, 0.3936], ["Si", 0.1667, 0.3333, 0.3936], ["Si", 0.3333, 0.6667, 0.3936], ["Si", 0.3333, 0.1667, 0.3936], ["Si", 0.5, 0.5, 0.3936], ["Si", 0.6667, 0.8333, 0.3936], ["Si", 0.5, 1.0, 0.3936], ["Si", 0.6667, 0.3333, 0.3936], ["Si", 0.8333, 0.6667, 0.3936], ["Si", 0.8333, 0.1667, 0.3936], ["C", 0.1667, 0.6667, 0.3793], ["C", 0.3333, 0.0, 0.3793], ["C", 0.1667, 0.1667, 0.3793], ["C", 0.3333, 0.5, 0.3793], ["C", 0.5, 0.8333, 0.3793], ["C", 0.5, 0.3333, 0.3793], ["C", 0.6667, 0.6667, 0.3793], ["C", 0.8333, 0.0, 0.3793], ["C", 0.6667, 0.1667, 0.3793], ["C", 0.8333, 0.5, 0.3793], ["C", 0.0, 0.8333, 0.3793], ["C", 0.0, 0.3333, 0.3793], ["H", 0.1667, 0.6667, 0.355], ["H", 0.3333, 0.0, 0.355], ["H", 0.1667, 0.1667, 0.355], ["H", 0.3333, 0.5, 0.355], ["H", 0.5, 0.8333, 0.355], ["H", 0.5, 0.3333, 0.355], ["H", 0.6667, 0.6667, 0.355], ["H", 0.8333, 0.0, 0.355], ["H", 0.6667, 0.1667, 0.355], ["H", 0.8333, 0.5, 0.355], ["H", 0.0, 0.8333, 0.355], ["H", 0.0, 0.3333, 0.355], ["Si", 0.9986, 0.4994, 0.0012], ["Si", 0.166, 0.8355, 0.9999], ["Si", 0.9947, 0.995, 0.9997], ["Si", 0.16, 0.3278, 0.9994], ["Si", 0.3317, 0.6652, 0.9991], ["Si", 0.3267, 0.1688, 0.9996], ["Si", 0.4942, 0.4975, 0.998], ["Si", 0.6622, 0.8307, 0.0003], ["Si", 0.4978, 0.9991, 0.0009], ["Si", 0.6611, 0.332, 0.9988], ["Si", 0.8342, 0.6636, 0.9991], ["Si", 0.8296, 0.1644, 0.0011], ["C", 0.166, 0.6677, 0.0138], ["C", 0.3313, 0.0024, 0.0137], ["C", 0.16, 0.1635, 0.0145], ["C", 0.3282, 0.4964, 0.0132], ["C", 0.4962, 0.831, 0.0146], ["C", 0.4958, 0.333, 0.0136], ["C", 0.6641, 0.6631, 0.0126], ["C", 0.8301, 0.9977, 0.0143], ["C", 0.6644, 0.1668, 0.0141], ["C", 0.8299, 0.4962, 0.0141], ["C", 0.998, 0.8317, 0.0142], ["C", 0.9972, 0.3315, 0.0143], ["Si", 0.1668, 0.6671, 0.057], ["Si", 0.3328, 0.0006, 0.057], ["Si", 0.1656, 0.1662, 0.0572], ["Si", 0.3326, 0.4992, 0.0566], ["Si", 0.4991, 0.8326, 0.0572], ["Si", 0.4993, 0.3335, 0.0567], ["Si", 0.666, 0.6655, 0.0564], ["Si", 0.8329, 0.9996, 0.0572], ["Si", 0.6664, 0.1671, 0.0571], ["Si", 0.8324, 0.4992, 0.057], ["Si", 0.9997, 0.8331, 0.057], ["Si", 0.9998, 0.333, 0.0573], ["C", 0.1667, 0.5, 0.0714], ["C", 0.3333, 0.8333, 0.0714], ["C", 0.1667, 1.0, 0.0714], ["C", 0.3333, 0.3333, 0.0714], ["C", 0.5, 0.6667, 0.0714], ["C", 0.5, 0.1667, 0.0714], ["C", 0.6667, 0.5, 0.0714], ["C", 0.8333, 0.8333, 0.0714], ["C", 0.6667, 1.0, 0.0714], ["C", 0.8333, 0.3333, 0.0714], ["C", 0.0, 0.6667, 0.0714], ["C", 0.0, 0.1667, 0.0714], ["Si", 0.1667, 0.5, 0.1144], ["Si", 0.3333, 0.8333, 0.1144], ["Si", 0.1667, 1.0, 0.1144], ["Si", 0.3333, 0.3333, 0.1144], ["Si", 0.5, 0.6667, 0.1144], ["Si", 0.5, 0.1667, 0.1144], ["Si", 0.6667, 0.5, 0.1144], ["Si", 0.8333, 0.8333, 0.1144], ["Si", 0.6667, 1.0, 0.1144], ["Si", 0.8333, 0.3333, 0.1144], ["Si", 0.0, 0.6667, 0.1144], ["Si", 0.0, 0.1667, 0.1144], ["C", 0.1667, 0.6667, 0.1287], ["C", 0.3333, 0.0, 0.1287], ["C", 0.1667, 0.1667, 0.1287], ["C", 0.3333, 0.5, 0.1287], ["C", 0.5, 0.8333, 0.1287], ["C", 0.5, 0.3333, 0.1287], ["C", 0.6667, 0.6667, 0.1287], ["C", 0.8333, 0.0, 0.1287], ["C", 0.6667, 0.1667, 0.1287], ["C", 0.8333, 0.5, 0.1287], ["C", 0.0, 0.8333, 0.1287], ["C", 0.0, 0.3333, 0.1287], ["Si", 0.1667, 0.6667, 0.1716], ["Si", 0.3333, 0.0, 0.1716], ["Si", 0.1667, 0.1667, 0.1716], ["Si", 0.3333, 0.5, 0.1716], ["Si", 0.5, 0.8333, 0.1716], ["Si", 0.5, 0.3333, 0.1716], ["Si", 0.6667, 0.6667, 0.1716], ["Si", 0.8333, 0.0, 0.1716], ["Si", 0.6667, 0.1667, 0.1716], ["Si", 0.8333, 0.5, 0.1716], ["Si", 0.0, 0.8333, 0.1716], ["Si", 0.0, 0.3333, 0.1716], ["C", 1.0, 0.5, 0.1857], ["C", 0.1667, 0.8333, 0.1857], ["C", 0.0, 0.0, 0.1857], ["C", 0.1667, 0.3333, 0.1857], ["C", 0.3333, 0.6667, 0.1857], ["C", 0.3333, 0.1667, 0.1857], ["C", 0.5, 0.5, 0.1857], ["C", 0.6667, 0.8333, 0.1857], ["C", 0.5, 1.0, 0.1857], ["C", 0.6667, 0.3333, 0.1857], ["C", 0.8333, 0.6667, 0.1857], ["C", 0.8333, 0.1667, 0.1857], ["Si", 1.0, 0.5, 0.2287], ["Si", 0.1667, 0.8333, 0.2287], ["Si", 0.0, 0.0, 0.2287], ["Si", 0.1667, 0.3333, 0.2287], ["Si", 0.3333, 0.6667, 0.2287], ["Si", 0.3333, 0.1667, 0.2287], ["Si", 0.5, 0.5, 0.2287], ["Si", 0.6667, 0.8333, 0.2287], ["Si", 0.5, 1.0, 0.2287], ["Si", 0.6667, 0.3333, 0.2287], ["Si", 0.8333, 0.6667, 0.2287], ["Si", 0.8333, 0.1667, 0.2287], ["C", 0.1667, 0.6667, 0.2431], ["C", 0.3333, 0.0, 0.2431], ["C", 0.1667, 0.1667, 0.2431], ["C", 0.3333, 0.5, 0.2431], ["C", 0.5, 0.8333, 0.2431], ["C", 0.5, 0.3333, 0.2431], ["C", 0.6667, 0.6667, 0.2431], ["C", 0.8333, 0.0, 0.2431], ["C", 0.6667, 0.1667, 0.2431], ["C", 0.8333, 0.5, 0.2431], ["C", 0.0, 0.8333, 0.2431], ["C", 0.0, 0.3333, 0.2431], ["H", 0.1667, 0.6667, 0.2674], ["H", 0.3333, 0.0, 0.2674], ["H", 0.1667, 0.1667, 0.2674], ["H", 0.3333, 0.5, 0.2674], ["H", 0.5, 0.8333, 0.2674], ["H", 0.5, 0.3333, 0.2674], ["H", 0.6667, 0.6667, 0.2674], ["H", 0.8333, 0.0, 0.2674], ["H", 0.6667, 0.1667, 0.2674], ["H", 0.8333, 0.5, 0.2674], ["H", 0.0, 0.8333, 0.2674], ["H", 0.0, 0.3333, 0.2674], ["O", 0.8255, 0.6933, 0.6603], ["Hf", 0.2351, 0.2625, 0.6956], ["O", 0.9205, 0.4699, 0.91], ["O", 0.0821, 0.707, 0.8016], ["O", 0.831, 0.1658, 0.963], ["O", 0.5329, 0.9482, 0.91], ["Be", 0.521, 0.1583, 0.7204], ["O", 0.4778, 0.3876, 0.8436], ["O", 0.2044, 0.283, 0.8668], ["O", 0.0029, 0.0017, 0.9623], ["Be", 0.962, 0.9439, 0.9248], ["O", 0.1242, 0.0867, 0.7219], ["Hf", 0.0557, 0.0035, 0.8187], ["O", 0.1321, 0.4804, 0.7696], ["O", 0.3376, 0.4181, 0.7237], ["Be", 0.2133, 0.8561, 0.7852], ["Be", 0.666, 0.1688, 0.6722], ["O", 0.6286, 0.7844, 0.6613], ["Be", 0.0921, 0.144, 0.8824], ["Hf", 0.5728, 0.0489, 0.7875], ["Hf", 0.8485, 0.7931, 0.87], ["O", 0.4701, 0.8045, 0.7094], ["O", 0.8053, 0.9034, 0.9084], ["O", 0.5144, 0.0337, 0.6574], ["O", 0.2075, 0.7512, 0.9127], ["O", 0.9949, 0.5005, 0.6587], ["O", 0.1852, 0.3389, 0.659], ["O", 0.0873, 0.8522, 0.8503], ["O", 0.2251, 0.8746, 0.6587], ["Be", 0.7453, 0.2473, 0.7401], ["O", 0.8474, 0.5735, 0.8493], ["O", 0.173, 0.8399, 0.9621], ["O", 0.3536, 0.1807, 0.6605], ["O", 0.1617, 0.4391, 0.9082], ["Hf", 0.7934, 0.0998, 0.8581], ["O", 0.9422, 0.3319, 0.8509], ["Hf", 0.36, 0.5565, 0.9259], ["Be", 0.2715, 0.7497, 0.8801], ["Be", 0.3227, 0.2619, 0.851], ["O", 0.9571, 0.098, 0.7958], ["O", 0.3083, 0.1796, 0.9624], ["O", 0.859, 0.4167, 0.7301], ["Be", 0.3692, 0.0357, 0.6717], ["O", 0.5007, 0.9994, 0.9639], ["Hf", 0.034, 0.8847, 0.7419], ["O", 0.3363, 0.6593, 0.962], ["O", 0.6507, 0.1691, 0.87], ["O", 0.6825, 0.1814, 0.7067], ["Be", 0.1484, 0.1495, 0.9482], ["Be", 0.663, 0.6472, 0.6763], ["O", 0.4046, 0.1367, 0.9127], ["Be", 0.9834, 0.0995, 0.7224], ["Hf", 0.9826, 0.3357, 0.9335], ["Hf", 0.7093, 0.989, 0.9325], ["O", 0.392, 0.6118, 0.8313], ["O", 0.1174, 0.5739, 0.7123], ["Be", 0.252, 0.9695, 0.8553], ["O", 0.854, 0.1751, 0.9048], ["Be", 0.5511, 0.4858, 0.8747], ["O", 0.6447, 0.3315, 0.9618], ["O", 0.8613, 0.9548, 0.7378], ["Be", 0.5018, 0.4103, 0.8091], ["Hf", 0.7923, 0.3897, 0.8736], ["O", 0.9607, 0.7961, 0.9081], ["Be", 0.0903, 0.713, 0.8377], ["Hf", 0.5208, 0.4608, 0.7436], ["Hf", 0.0089, 0.6704, 0.9334], ["Hf", 0.6215, 0.8014, 0.7348], ["Be", 0.5367, 0.3444, 0.6753], ["O", 0.6378, 0.4882, 0.7882], ["O", 0.5357, 0.491, 0.6604], ["O", 0.1535, 0.6367, 0.8568], ["Hf", 0.839, 0.6135, 0.8034], ["O", 0.8626, 0.8061, 0.8207], ["O", 0.3834, 0.6667, 0.8861], ["O", 0.743, 0.1482, 0.8163], ["O", 0.1409, 0.3068, 0.9612], ["Hf", 0.3192, 0.5228, 0.7902], ["O", 0.8943, 0.6865, 0.759], ["Be", 0.8346, 0.0477, 0.7688], ["O", 0.3388, 0.6942, 0.6604], ["O", 0.5059, 0.3108, 0.7105], ["O", 0.1381, 0.9631, 0.7816], ["O", 0.9552, 0.0283, 0.86], ["O", 0.3756, 0.014, 0.7065], ["O", 0.5794, 0.1821, 0.7557], ["O", 0.8226, 0.1967, 0.6593], ["O", 0.6336, 0.6625, 0.8676], ["O", 0.1833, 0.7982, 0.7473], ["O", 0.6599, 0.8388, 0.9636], ["O", 0.3801, 0.3764, 0.7841], ["Hf", 0.2029, 0.4759, 0.859], ["O", 0.8823, 0.448, 0.7917], ["Be", 0.5175, 0.7226, 0.8592], ["O", 0.2601, 0.1053, 0.8396], ["Hf", 0.5038, 0.3313, 0.9308], ["O", 0.8434, 0.1974, 0.7599], ["O", 0.0956, 0.1, 0.9146], ["O", 0.0062, 0.4984, 0.9635], ["O", 0.6531, 0.3171, 0.6586], ["O", 0.6086, 0.9062, 0.8566], ["Hf", 0.952, 0.3061, 0.7997], ["Be", 0.4848, 0.767, 0.6764], ["Be", 0.9692, 0.8312, 0.6744], ["O", 0.5008, 0.6391, 0.7617], ["O", 0.8597, 0.6622, 0.9629], ["O", 0.655, 0.9323, 0.7707], ["O", 0.4784, 0.4882, 0.9602], ["O", 0.6461, 0.4241, 0.8948], ["O", 0.0301, 0.2457, 0.7076], ["Be", 0.5238, 0.9896, 0.8743], ["O", 0.0441, 0.8035, 0.7013], ["O", 0.1554, 0.3806, 0.8176], ["Hf", 0.2397, 0.7882, 0.7017], ["O", 0.6457, 0.6417, 0.713], ["Hf", 0.9495, 0.3728, 0.6947], ["Hf", 0.3592, 0.9499, 0.9292], ["Hf", 0.0243, 0.5767, 0.7551], ["O", 0.009, 0.982, 0.6611], ["O", 0.4332, 0.4436, 0.9036], ["O", 0.3546, 0.9218, 0.8698], ["O", 0.3727, 0.9233, 0.796]]}, "structure_after_r2scan": {"lattice_angstrom": [[9.228, 5.328, 0.0], [-9.228, 5.328, 0.0], [0.0, 0.0, 44.032]], "sites_fractional": [["Si", 0.0011, 0.5045, 0.6216], ["Si", 0.179, 0.8402, 0.6221], ["Si", 0.0051, 0.0016, 0.6245], ["Si", 0.1677, 0.3378, 0.6231], ["Si", 0.3339, 0.6717, 0.6232], ["Si", 0.3348, 0.1699, 0.6219], ["Si", 0.5085, 0.4995, 0.6233], ["Si", 0.6623, 0.8286, 0.6237], ["Si", 0.5055, 0.0079, 0.6203], ["Si", 0.6681, 0.333, 0.6217], ["Si", 0.8348, 0.6727, 0.6227], ["Si", 0.8361, 0.1745, 0.6227], ["C", 0.1694, 0.6699, 0.6079], ["C", 0.3379, 0.0064, 0.6068], ["C", 0.1675, 0.1697, 0.6091], ["C", 0.3392, 0.504, 0.6105], ["C", 0.502, 0.8368, 0.6084], ["C", 0.5013, 0.3337, 0.6078], ["C", 0.6682, 0.6683, 0.6079], ["C", 0.8341, 0.0005, 0.6116], ["C", 0.6714, 0.1707, 0.6064], ["C", 0.8328, 0.504, 0.6087], ["C", 0.0059, 0.836, 0.6093], ["C", 0.0031, 0.3375, 0.6077], ["Si", 0.1672, 0.6673, 0.5652], ["Si", 0.3339, 0.0012, 0.5646], ["Si", 0.1664, 0.1668, 0.5657], ["Si", 0.3346, 0.5007, 0.5661], ["Si", 0.5005, 0.8338, 0.5654], ["Si", 0.4999, 0.3332, 0.5651], ["Si", 0.6666, 0.6667, 0.5652], ["Si", 0.8332, 0.9998, 0.5664], ["Si", 0.6676, 0.1675, 0.5645], ["Si", 0.8328, 0.5007, 0.5654], ["Si", 0.0012, 0.8335, 0.5657], ["Si", 0.0004, 0.3337, 0.5652], ["C", 0.1667, 0.5, 0.551], ["C", 0.3333, 0.8333, 0.551], ["C", 0.1667, 1.0, 0.551], ["C", 0.3333, 0.3333, 0.551], ["C", 0.5, 0.6667, 0.551], ["C", 0.5, 0.1667, 0.551], ["C", 0.6667, 0.5, 0.551], ["C", 0.8333, 0.8333, 0.551], ["C", 0.6667, 1.0, 0.551], ["C", 0.8333, 0.3333, 0.551], ["C", 0.0, 0.6667, 0.551], ["C", 0.0, 0.1667, 0.551], ["Si", 0.1667, 0.5, 0.508], ["Si", 0.3333, 0.8333, 0.508], ["Si", 0.1667, 1.0, 0.508], ["Si", 0.3333, 0.3333, 0.508], ["Si", 0.5, 0.6667, 0.508], ["Si", 0.5, 0.1667, 0.508], ["Si", 0.6667, 0.5, 0.508], ["Si", 0.8333, 0.8333, 0.508], ["Si", 0.6667, 1.0, 0.508], ["Si", 0.8333, 0.3333, 0.508], ["Si", 0.0, 0.6667, 0.508], ["Si", 0.0, 0.1667, 0.508], ["C", 0.1667, 0.6667, 0.4937], ["C", 0.3333, 0.0, 0.4937], ["C", 0.1667, 0.1667, 0.4937], ["C", 0.3333, 0.5, 0.4937], ["C", 0.5, 0.8333, 0.4937], ["C", 0.5, 0.3333, 0.4937], ["C", 0.6667, 0.6667, 0.4937], ["C", 0.8333, 0.0, 0.4937], ["C", 0.6667, 0.1667, 0.4937], ["C", 0.8333, 0.5, 0.4937], ["C", 0.0, 0.8333, 0.4937], ["C", 0.0, 0.3333, 0.4937], ["Si", 0.1667, 0.6667, 0.4508], ["Si", 0.3333, 0.0, 0.4508], ["Si", 0.1667, 0.1667, 0.4508], ["Si", 0.3333, 0.5, 0.4508], ["Si", 0.5, 0.8333, 0.4508], ["Si", 0.5, 0.3333, 0.4508], ["Si", 0.6667, 0.6667, 0.4508], ["Si", 0.8333, 0.0, 0.4508], ["Si", 0.6667, 0.1667, 0.4508], ["Si", 0.8333, 0.5, 0.4508], ["Si", 0.0, 0.8333, 0.4508], ["Si", 0.0, 0.3333, 0.4508], ["C", 1.0, 0.5, 0.4367], ["C", 0.1667, 0.8333, 0.4367], ["C", 0.0, 0.0, 0.4367], ["C", 0.1667, 0.3333, 0.4367], ["C", 0.3333, 0.6667, 0.4367], ["C", 0.3333, 0.1667, 0.4367], ["C", 0.5, 0.5, 0.4367], ["C", 0.6667, 0.8333, 0.4367], ["C", 0.5, 1.0, 0.4367], ["C", 0.6667, 0.3333, 0.4367], ["C", 0.8333, 0.6667, 0.4367], ["C", 0.8333, 0.1667, 0.4367], ["Si", 1.0, 0.5, 0.3936], ["Si", 0.1667, 0.8333, 0.3936], ["Si", 0.0, 0.0, 0.3936], ["Si", 0.1667, 0.3333, 0.3936], ["Si", 0.3333, 0.6667, 0.3936], ["Si", 0.3333, 0.1667, 0.3936], ["Si", 0.5, 0.5, 0.3936], ["Si", 0.6667, 0.8333, 0.3936], ["Si", 0.5, 1.0, 0.3936], ["Si", 0.6667, 0.3333, 0.3936], ["Si", 0.8333, 0.6667, 0.3936], ["Si", 0.8333, 0.1667, 0.3936], ["C", 0.1667, 0.6667, 0.3793], ["C", 0.3333, 0.0, 0.3793], ["C", 0.1667, 0.1667, 0.3793], ["C", 0.3333, 0.5, 0.3793], ["C", 0.5, 0.8333, 0.3793], ["C", 0.5, 0.3333, 0.3793], ["C", 0.6667, 0.6667, 0.3793], ["C", 0.8333, 0.0, 0.3793], ["C", 0.6667, 0.1667, 0.3793], ["C", 0.8333, 0.5, 0.3793], ["C", 0.0, 0.8333, 0.3793], ["C", 0.0, 0.3333, 0.3793], ["H", 0.1667, 0.6667, 0.355], ["H", 0.3333, 0.0, 0.355], ["H", 0.1667, 0.1667, 0.355], ["H", 0.3333, 0.5, 0.355], ["H", 0.5, 0.8333, 0.355], ["H", 0.5, 0.3333, 0.355], ["H", 0.6667, 0.6667, 0.355], ["H", 0.8333, 0.0, 0.355], ["H", 0.6667, 0.1667, 0.355], ["H", 0.8333, 0.5, 0.355], ["H", 0.0, 0.8333, 0.355], ["H", 0.0, 0.3333, 0.355], ["Si", 0.9984, 0.4963, 0.0012], ["Si", 0.1662, 0.8326, 0.9997], ["Si", 0.9946, 0.9926, 0.0002], ["Si", 0.1603, 0.3256, 0.9995], ["Si", 0.332, 0.6627, 0.999], ["Si", 0.3268, 0.1664, 0.9998], ["Si", 0.4944, 0.4954, 0.998], ["Si", 0.6625, 0.829, 0.0006], ["Si", 0.4976, 0.9967, 0.0007], ["Si", 0.6611, 0.33, 0.9989], ["Si", 0.8353, 0.662, 0.999], ["Si", 0.8291, 0.1619, 0.001], ["C", 0.1659, 0.6651, 0.0137], ["C", 0.3312, 0.0001, 0.0136], ["C", 0.1603, 0.1616, 0.0146], ["C", 0.3285, 0.4945, 0.0132], ["C", 0.4961, 0.8291, 0.0146], ["C", 0.4959, 0.3311, 0.0137], ["C", 0.6648, 0.6615, 0.0125], ["C", 0.8302, 0.996, 0.0144], ["C", 0.6642, 0.1648, 0.014], ["C", 0.8301, 0.4944, 0.014], ["C", 0.9986, 0.8297, 0.0143], ["C", 0.997, 0.3291, 0.0143], ["Si", 0.1668, 0.6667, 0.0569], ["Si", 0.3327, 0.0002, 0.0569], ["Si", 0.1656, 0.1659, 0.0572], ["Si", 0.3324, 0.4987, 0.0566], ["Si", 0.4989, 0.8322, 0.0571], ["Si", 0.4992, 0.3332, 0.0567], ["Si", 0.6662, 0.6652, 0.0563], ["Si", 0.8329, 0.9993, 0.0572], ["Si", 0.6663, 0.1667, 0.057], ["Si", 0.8324, 0.4988, 0.0569], ["Si", 0.9998, 0.8327, 0.057], ["Si", 0.9996, 0.3325, 0.0573], ["C", 0.1667, 0.5, 0.0714], ["C", 0.3333, 0.8333, 0.0714], ["C", 0.1667, 1.0, 0.0714], ["C", 0.3333, 0.3333, 0.0714], ["C", 0.5, 0.6667, 0.0714], ["C", 0.5, 0.1667, 0.0714], ["C", 0.6667, 0.5, 0.0714], ["C", 0.8333, 0.8333, 0.0714], ["C", 0.6667, 1.0, 0.0714], ["C", 0.8333, 0.3333, 0.0714], ["C", 0.0, 0.6667, 0.0714], ["C", 0.0, 0.1667, 0.0714], ["Si", 0.1667, 0.5, 0.1144], ["Si", 0.3333, 0.8333, 0.1144], ["Si", 0.1667, 1.0, 0.1144], ["Si", 0.3333, 0.3333, 0.1144], ["Si", 0.5, 0.6667, 0.1144], ["Si", 0.5, 0.1667, 0.1144], ["Si", 0.6667, 0.5, 0.1144], ["Si", 0.8333, 0.8333, 0.1144], ["Si", 0.6667, 1.0, 0.1144], ["Si", 0.8333, 0.3333, 0.1144], ["Si", 0.0, 0.6667, 0.1144], ["Si", 0.0, 0.1667, 0.1144], ["C", 0.1667, 0.6667, 0.1287], ["C", 0.3333, 0.0, 0.1287], ["C", 0.1667, 0.1667, 0.1287], ["C", 0.3333, 0.5, 0.1287], ["C", 0.5, 0.8333, 0.1287], ["C", 0.5, 0.3333, 0.1287], ["C", 0.6667, 0.6667, 0.1287], ["C", 0.8333, 0.0, 0.1287], ["C", 0.6667, 0.1667, 0.1287], ["C", 0.8333, 0.5, 0.1287], ["C", 0.0, 0.8333, 0.1287], ["C", 0.0, 0.3333, 0.1287], ["Si", 0.1667, 0.6667, 0.1716], ["Si", 0.3333, 0.0, 0.1716], ["Si", 0.1667, 0.1667, 0.1716], ["Si", 0.3333, 0.5, 0.1716], ["Si", 0.5, 0.8333, 0.1716], ["Si", 0.5, 0.3333, 0.1716], ["Si", 0.6667, 0.6667, 0.1716], ["Si", 0.8333, 0.0, 0.1716], ["Si", 0.6667, 0.1667, 0.1716], ["Si", 0.8333, 0.5, 0.1716], ["Si", 0.0, 0.8333, 0.1716], ["Si", 0.0, 0.3333, 0.1716], ["C", 1.0, 0.5, 0.1857], ["C", 0.1667, 0.8333, 0.1857], ["C", 0.0, 0.0, 0.1857], ["C", 0.1667, 0.3333, 0.1857], ["C", 0.3333, 0.6667, 0.1857], ["C", 0.3333, 0.1667, 0.1857], ["C", 0.5, 0.5, 0.1857], ["C", 0.6667, 0.8333, 0.1857], ["C", 0.5, 1.0, 0.1857], ["C", 0.6667, 0.3333, 0.1857], ["C", 0.8333, 0.6667, 0.1857], ["C", 0.8333, 0.1667, 0.1857], ["Si", 1.0, 0.5, 0.2287], ["Si", 0.1667, 0.8333, 0.2287], ["Si", 0.0, 0.0, 0.2287], ["Si", 0.1667, 0.3333, 0.2287], ["Si", 0.3333, 0.6667, 0.2287], ["Si", 0.3333, 0.1667, 0.2287], ["Si", 0.5, 0.5, 0.2287], ["Si", 0.6667, 0.8333, 0.2287], ["Si", 0.5, 1.0, 0.2287], ["Si", 0.6667, 0.3333, 0.2287], ["Si", 0.8333, 0.6667, 0.2287], ["Si", 0.8333, 0.1667, 0.2287], ["C", 0.1667, 0.6667, 0.2431], ["C", 0.3333, 0.0, 0.2431], ["C", 0.1667, 0.1667, 0.2431], ["C", 0.3333, 0.5, 0.2431], ["C", 0.5, 0.8333, 0.2431], ["C", 0.5, 0.3333, 0.2431], ["C", 0.6667, 0.6667, 0.2431], ["C", 0.8333, 0.0, 0.2431], ["C", 0.6667, 0.1667, 0.2431], ["C", 0.8333, 0.5, 0.2431], ["C", 0.0, 0.8333, 0.2431], ["C", 0.0, 0.3333, 0.2431], ["H", 0.1667, 0.6667, 0.2674], ["H", 0.3333, 0.0, 0.2674], ["H", 0.1667, 0.1667, 0.2674], ["H", 0.3333, 0.5, 0.2674], ["H", 0.5, 0.8333, 0.2674], ["H", 0.5, 0.3333, 0.2674], ["H", 0.6667, 0.6667, 0.2674], ["H", 0.8333, 0.0, 0.2674], ["H", 0.6667, 0.1667, 0.2674], ["H", 0.8333, 0.5, 0.2674], ["H", 0.0, 0.8333, 0.2674], ["H", 0.0, 0.3333, 0.2674], ["O", 0.8289, 0.7011, 0.6602], ["Hf", 0.1974, 0.2144, 0.6927], ["O", 0.9181, 0.4579, 0.9101], ["O", 0.0761, 0.6843, 0.8009], ["O", 0.8311, 0.1612, 0.9629], ["O", 0.5361, 0.9329, 0.9103], ["Be", 0.5275, 0.1491, 0.7208], ["O", 0.4734, 0.3725, 0.8428], ["O", 0.2005, 0.2655, 0.8667], ["O", 0.002, 0.9965, 0.9628], ["Be", 0.9631, 0.9307, 0.9253], ["O", 0.1083, 0.0734, 0.727], ["Hf", 0.0525, 0.9836, 0.8204], ["O", 0.1259, 0.4623, 0.7692], ["O", 0.3293, 0.3719, 0.7185], ["Be", 0.2022, 0.8361, 0.7847], ["Be", 0.6682, 0.1637, 0.6728], ["O", 0.6275, 0.7853, 0.6613], ["Be", 0.0901, 0.1277, 0.883], ["Hf", 0.5603, 0.0336, 0.7888], ["Hf", 0.8418, 0.7773, 0.8712], ["O", 0.4656, 0.8028, 0.7093], ["O", 0.8047, 0.8867, 0.9096], ["O", 0.5117, 0.0315, 0.6573], ["O", 0.2069, 0.7355, 0.9125], ["O", 0.9994, 0.5092, 0.6579], ["O", 0.1597, 0.3349, 0.6602], ["O", 0.0919, 0.8357, 0.8491], ["O", 0.2216, 0.8696, 0.6587], ["Be", 0.753, 0.221, 0.7373], ["O", 0.8394, 0.5463, 0.8483], ["O", 0.174, 0.8332, 0.9619], ["O", 0.3371, 0.1672, 0.6603], ["O", 0.1617, 0.4283, 0.9081], ["Hf", 0.7958, 0.087, 0.8558], ["O", 0.9412, 0.3164, 0.8503], ["Hf", 0.3599, 0.547, 0.9263], ["Be", 0.272, 0.7342, 0.8799], ["Be", 0.3204, 0.2462, 0.8511], ["O", 0.9358, 0.0727, 0.801], ["O", 0.308, 0.1778, 0.9626], ["O", 0.8727, 0.3889, 0.7266], ["Be", 0.3672, 0.0338, 0.6716], ["O", 0.4992, 0.9954, 0.9639], ["Hf", 0.02, 0.8661, 0.7428], ["O", 0.3371, 0.6551, 0.9618], ["O", 0.6521, 0.1496, 0.8703], ["O", 0.6667, 0.1471, 0.707], ["Be", 0.1474, 0.1403, 0.9486], ["Be", 0.6641, 0.652, 0.6762], ["O", 0.4059, 0.1237, 0.9136], ["Be", 0.9672, 0.0915, 0.7295], ["Hf", 0.9825, 0.3271, 0.9334], ["Hf", 0.7155, 0.9827, 0.9322], ["O", 0.3908, 0.5961, 0.8312], ["O", 0.1327, 0.571, 0.7117], ["Be", 0.2563, 0.953, 0.8543], ["O", 0.8609, 0.1646, 0.9041], ["Be", 0.5469, 0.4687, 0.8746], ["O", 0.6449, 0.3282, 0.9619], ["O", 0.848, 0.9297, 0.7419], ["Be", 0.4958, 0.3964, 0.8081], ["Hf", 0.7893, 0.3719, 0.8741], ["O", 0.9629, 0.784, 0.9077], ["Be", 0.0936, 0.6976, 0.8365], ["Hf", 0.5111, 0.4465, 0.742], ["Hf", 0.0108, 0.6605, 0.9339], ["Hf", 0.6101, 0.7908, 0.7354], ["Be", 0.5675, 0.3658, 0.6783], ["O", 0.6312, 0.4773, 0.7873], ["O", 0.5465, 0.4941, 0.6606], ["O", 0.1539, 0.6219, 0.8564], ["Hf", 0.8333, 0.5923, 0.8031], ["O", 0.8606, 0.7856, 0.8221], ["O", 0.3833, 0.6542, 0.8859], ["O", 0.7356, 0.1414, 0.8155], ["O", 0.1418, 0.3035, 0.9613], ["Hf", 0.3127, 0.5074, 0.7906], ["O", 0.8874, 0.6619, 0.7582], ["Be", 0.8194, 0.0188, 0.7726], ["O", 0.3382, 0.6931, 0.6602], ["O", 0.5455, 0.321, 0.7122], ["O", 0.1239, 0.9397, 0.7825], ["O", 0.9541, 0.0094, 0.8616], ["O", 0.3702, 0.0135, 0.7067], ["O", 0.5853, 0.1652, 0.7561], ["O", 0.8253, 0.1991, 0.6591], ["O", 0.6288, 0.6448, 0.8681], ["O", 0.1777, 0.784, 0.7471], ["O", 0.6612, 0.8364, 0.9639], ["O", 0.3735, 0.3622, 0.783], ["Hf", 0.2003, 0.4597, 0.8591], ["O", 0.8745, 0.4272, 0.789], ["Be", 0.5153, 0.7064, 0.8591], ["O", 0.26, 0.0897, 0.8401], ["Hf", 0.5001, 0.3199, 0.9313], ["O", 0.8538, 0.1716, 0.7582], ["O", 0.0973, 0.0862, 0.9151], ["O", 0.0067, 0.4918, 0.9635], ["O", 0.6556, 0.3143, 0.659], ["O", 0.6116, 0.8906, 0.8562], ["Hf", 0.9494, 0.291, 0.7984], ["Be", 0.4841, 0.7692, 0.6761], ["Be", 0.9748, 0.8337, 0.6742], ["O", 0.4779, 0.6207, 0.759], ["O", 0.8633, 0.6601, 0.9629], ["O", 0.6407, 0.9133, 0.773], ["O", 0.4781, 0.4835, 0.9603], ["O", 0.6405, 0.405, 0.8943], ["O", 0.0106, 0.2141, 0.7065], ["Be", 0.5278, 0.9725, 0.8745], ["O", 0.0421, 0.7998, 0.7015], ["O", 0.1506, 0.3631, 0.8174], ["Hf", 0.2427, 0.7884, 0.7017], ["O", 0.6403, 0.6384, 0.7128], ["Hf", 0.9854, 0.3784, 0.6915], ["Hf", 0.3613, 0.9357, 0.9288], ["Hf", 0.0199, 0.559, 0.7535], ["O", 0.0217, 0.9911, 0.6618], ["O", 0.4305, 0.4316, 0.9037], ["O", 0.3579, 0.9067, 0.87], ["O", 0.3591, 0.9085, 0.7971]]}, "definitions": "The barrier for holes is the channel's valence edge less the insulator's, and that for electrons is the insulator's conduction edge less the channel's. By our own rule, the glass's valence edge passes over one filled level for every 20 anions, which in oxides usually puts it 0.2 to 0.7 eV under the highest, and with nitrogen can put it further. Its conduction edge passes over up to as many empty levels that are spread over fewer than ten atoms.", "run_times": ["r²SCAN and HSE06 on the channel's crystal (8 atoms): 8 s on 16 vCPUs (Intel Xeon).", "melt, quench and vibrations of the glass with PET-MAD, 6 runs (115 atoms): 3,082 to 3,896 s each on 4 vCPUs (AMD EPYC).", "r²SCAN relaxation of the glass in the DFT code, 6 runs (115 atoms): 161 to 520 s each on 16 vCPUs (AMD EPYC, Intel Xeon).", "levels of the glass in the DFT code, once with HSE06 and twice with dielectric-dependent PBE0, 6 runs (115 atoms): 367 to 739 s each on 16 vCPUs (AMD EPYC, Intel Xeon).", "melt and quench of the insulator on the channel with PET-MAD, 10 runs (290 atoms): 1,060 to 2,230 s each on 16 vCPUs (AMD EPYC, Intel Xeon).", "r²SCAN relaxation of the stack in the DFT code, 10 runs (386 atoms): 201 to 643 s each on 16 vCPUs (AMD EPYC, Intel Xeon)."]}